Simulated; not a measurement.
{"formula": "Bi2CdF12", "space_group": "P-1", "property": "relaxed structure and formation energy", "method": {"name": "r²SCAN+rVV10", "program": "dft", "known_error": "On layered crystals in our tests, it missed measured formation enthalpies by 0.08 eV per atom and volumes by 1.9% on average; but in 131 F-rich crystals, r²SCAN+rVV10, mostly without a U, made every volume smaller than the measured one, by 6% on average. Its competing phases and elements may have used any of our builds. Put on one zero, their energies agreed within 0.13 meV per atom in nine of ten, but about one magnetic run in fifty ended in another state."}, "notes": ["A learned potential took the relaxation's first steps, and DFT finished it. No distortion of lower symmetry was looked for, except any that an order of spins or orbitals brings, so the crystal may be unstable against one.", "The values with spin–orbit coupling rest on a further run, with no atom moved. All the others leave it out. In our tests on four compounds of Pb, formation energies lay 0.12 eV per atom below measured enthalpies on average without the coupling, and 0.03 below with it.", "The hull is built from a list of measured and predicted phases of these elements, in the same method. Most of those were relaxed by a learned potential and then loosely by DFT, which in a few left the potential's cell as it was.", "Without spin–orbit coupling, which lowers free atoms of Tl, Pb, Bi and Po, the cohesive energy is too high.", "A label such as F1 counts that element's sites, in the structure's order.", "The formation energy is relative to rhombohedral Bi, hcp Cd and F₂ molecules.", "Our list of phases has no other structure of this formula, so none was compared.", "The gap of a halide in r²SCAN+rVV10 is typically 25 to 35% too narrow, by our tests."], "values": {"formation_energy_eV_per_atom": -2.124, "energy_above_hull_meV_per_atom": 0, "cohesive_energy_eV_per_atom": 3.26, "band_gap_eV": 3.06, "gap_is_direct": false, "least_direct_gap_eV": 3.1, "density_g_per_cm3": 5.87, "volume_Å3_per_atom": 14.31, "magnetic_order": "none", "formation_energy_with_spin_orbit_eV_per_atom": -2.055, "band_gap_with_spin_orbit_eV": 3.09, "least_direct_gap_with_spin_orbit_eV": 3.14, "dimensions_of_bonding": 2, "is_polar": false, "nearest_neighbours_Å": {"Bi–F": 1.96, "Cd–F": 2.21}, "neighbours": {"Bi": "6 F at 1.96 to 2.07 Å [BiF₆ octahedron, angles 82 to 100°]", "Cd": "6 F (2 at 2.21 and 4 at 2.22 Å) [CdF₆ octahedron, angles 85 to 95°]", "F1, F2 and F5": "1 Bi at 1.96 to 1.98 Å", "F3, F4 and F6": "1 Bi at 2.04 to 2.07 Å and 1 Cd at 2.21 to 2.22 Å (Bi–F–Cd 133 to 139°)"}, "shortest_distances_of_other_pairs_Å": {"Bi–Cd": 3.91}, "lowest_mixture_of_other_formulas": [{"formula": "BiF5", "space_group": "I4/m", "share_of_atoms": 0.8, "formation_energy_eV_per_atom": -1.98, "structure_is_from": "the Materials Project"}, {"formula": "CdF2", "space_group": "Fm-3m", "share_of_atoms": 0.2, "formation_energy_eV_per_atom": -2.529, "structure_is_from": "the Materials Project"}], "energy_above_that_mixture_meV_per_atom": -33}, "structure": {"cell": {"a": 5.048, "b": 5.656, "c": 8.751, "alpha": 104.65, "beta": 90.95, "gamma": 116.13}, "sites": [["Bi", "2i", 0.2263, 0.475, 0.7188], ["Cd", "1a", 0, 0, 0], ["F", "2i", 0.1873, 0.7361, 0.6181], ["F", "2i", 0.2032, 0.7582, 0.2856], ["F", "2i", 0.2184, 0.7298, 0.9328], ["F", "2i", 0.2933, 0.2643, 0.8625], ["F", "2i", 0.2987, 0.2447, 0.5323], ["F", "2i", 0.3238, 0.2801, 0.2184]], "relaxed_in": "r²SCAN+rVV10", "before_relaxation": {"source": "a guess, made by putting other elements into another crystal's structure, and relaxing or resizing it with learned potentials", "space_group": "P-1", "cell": {"a": 5.235, "b": 5.745, "c": 8.987, "alpha": 104.68, "beta": 91.32, "gamma": 116}, "sites": [["Bi", "2i", 0.2206, 0.4733, 0.7272], ["Cd", "1a", 0, 0, 0], ["F", "2i", 0.1775, 0.73, 0.6302], ["F", "2i", 0.1938, 0.7664, 0.2806], ["F", "2i", 0.2029, 0.7236, 0.9356], ["F", "2i", 0.2837, 0.2625, 0.8678], ["F", "2i", 0.2961, 0.2567, 0.5424], ["F", "2i", 0.3436, 0.284, 0.2053]]}}, "notes_on_the_results": {"notes": ["Through its 6 F, Bi shares corners with 3 Cd. Through its 6 F, Cd shares corners with 6 Bi.", "The strongest bonds, judged by their lengths, form layers, and the shortest contact between those is F–F at 2.76 Å.", "No moments survive from a start with parallel spins.", "The band gap is indirect, from a point near k = (0.33, 0.17, −0.12) to Γ. The least direct gap lies at Γ. Here k is in the reciprocal axes of the conventional cell."]}, "run_times": {"relaxation_and_ground_state": ["The learned potential PET-MAD, first guess at the structure, which DFT may not use (15 atoms): 13 s on 4 vCPUs (Intel Xeon).", "r²SCAN+rVV10 single point (15 atoms, 48 k-points, spin-polarised): 7 s on 16 vCPUs (AMD EPYC).", "r²SCAN+rVV10 single point (15 atoms, 32 k-points): 10 s on 4 vCPUs (AMD EPYC).", "r²SCAN+rVV10 relaxation, 2 runs (15 atoms): 8 s (48 k-points, 8 steps) and 9 s (192 k-points, 2 steps) on 16 vCPUs (AMD EPYC).", "r²SCAN+rVV10 single point with band energies, 2 runs (15 atoms, 48 k-points): 5 s (bands at 37 k-points) and 8 s (bands at 133 k-points) on 16 vCPUs (AMD EPYC).", "r²SCAN+rVV10+SOC single point with band energies (15 atoms, 32 k-points, bands at 15 k-points): 25 s on 16 vCPUs (Intel Xeon).", "Together these used 18 vCPU-minutes."]}}